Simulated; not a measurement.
{"formula": "TiFeH", "space_group": "Pmma", "property": "magnetic ordering temperature, exchange couplings and magnons", "method": {"name": "r²SCAN linear response, with a classical Monte Carlo", "program": "The DFT code and UppASD 6.0.2"}, "notes": ["The spins are turned slightly, with all the electrons free to relax, and the energy is mapped on E = −Σ J e·e over pairs of unit vectors, so a positive J favours parallel spins.", "The Curie–Weiss temperature is much rougher than an ordering temperature, and can have the wrong sign where couplings compete.", "A coupling's neighbours are the number of such pairs that an atom of its first site has, on average.", "The remaining notes are on the crystal's structure and ground state.", "r²SCAN can give a metal moments that are too large, or that the real one lacks, and can choose the wrong order."], "caution": "Some of these results are doubtful; see the notes after them.", "values": {"curie_temperature_K": 680, "mean_field_temperature_K": 841, "curie_weiss_temperature_K": 841, "model_keeps_the_order": true, "magnon_bandwidth_meV": 688, "spin_wave_stiffness_meV_Å2": 882, "exchange_stiffness_pJ_per_m": 12, "mean_spins_with_what_they_induce_μB": {"Fe": 0.99}, "chief_couplings": [{"pair": "Fe–Fe", "distance_Å": 2.87, "neighbours": 2, "J_meV": 22.6}, {"pair": "Fe–Fe", "distance_Å": 3.0, "neighbours": 2, "J_meV": 18.8}, {"pair": "Fe–Fe", "distance_Å": 3.4, "neighbours": 2, "J_meV": 29.0}, {"pair": "Fe–Fe", "distance_Å": 4.15, "neighbours": 4, "J_meV": 3.7}, {"pair": "Fe–Fe", "distance_Å": 4.39, "neighbours": 2, "J_meV": 3.9}, {"pair": "Fe–Fe", "distance_Å": 4.53, "neighbours": 4, "J_meV": 5.6}, {"pair": "Fe–Fe", "distance_Å": 5.99, "neighbours": 2, "J_meV": 9.8}]}, "structure": {"cell": {"a": 4.392, "b": 2.996, "c": 4.451}, "sites": [["Ti", "2e", 0.25, 0, 0.2534], ["Fe", "2f", 0.25, 0.5, 0.7084], ["H", "2b", 0, 0.5, 0]], "relaxed_in": "r²SCAN", "starting_structure": "a calculated one from the Materials Project"}, "ground_state": {"method": "r²SCAN", "program": "dft", "energy_above_hull_meV_per_atom": 124, "magnetic_order": "ferromagnetic"}, "notes_on_the_results": {"notes": ["In this calculation it is a metal. The moment on Ti (0.70 μB) counts as induced, and not as a spin. Induced moments are by Hirshfeld's partitioning.", "All of one atom's couplings add up to: Fe +217 meV. The model fades them out between 12 and 24 Å, and each sum is of the faded ones, though the chief couplings are given whole.", "In the model this order is stable against every small turn, so no spiral, canting or other order lies lower.", "Moments this small change their size as they turn, which the model leaves out, so the temperatures may be wrong by a factor of two or more.", "The magnons are from linear spin-wave theory without anisotropy. Their stiffness is the geometric mean of three principal values that run from 580 to 1800 meV Å². The higher magnons would be broadened by the electrons' spin flips. The model holds these small moments at a fixed size, so its magnons may be far off.", "The response is on a k-mesh of 1,782 points, with a smearing of 0.1 eV.", "A metal's distant couplings converge slowly. In our test on 142 metals of up to 16 atoms, by the force theorem, a k-mesh 1.5 times as fine, with the couplings faded out by 36 Å, changed the mean-field temperature by a median 1%. It changed those stiffnesses and magnon speeds that we would give as values by a median 3%, and one in ten by over 14%, and it reversed the order's stability against small turns in 9 of the metals."]}, "run_times": {"this_property": ["r²SCAN single point (6 atoms, 250 k-points, spin-polarised, light settings): 12 s on 4 vCPUs (AMD EPYC).", "r²SCAN single point with exchange couplings (6 atoms, 1,782 k-points, spin-polarised): 27 min on 4 vCPUs (Intel Xeon).", "UppASD, classical Heisenberg Monte Carlo temperature scan with the model's ground state and spin waves (2 spins and 1,964 couplings per cell, supercells of some thousands of spins): 6.5 min on 4 vCPUs (AMD EPYC).", "Together these used 2.2 vCPU-hours."]}}